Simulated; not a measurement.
{"formula": "Sc4S", "space_group": "R-3m", "property": "relaxed structure and formation energy", "method": {"name": "r²SCAN", "program": "dft", "known_error": "On compounds other than oxides and halides in our tests, it missed measured formation enthalpies by 0.06 eV per atom and volumes by 1.6% on average. Its competing phases and elements may have used one too. Put on one zero, their energies agreed within 0.13 meV per atom in nine of ten, but about one magnetic run in fifty ended in another state."}, "notes": ["A learned potential took the relaxation's first steps, and DFT finished it. No distortion of lower symmetry was looked for, except any that an order of spins or orbitals brings, so the crystal may be unstable against one.", "The hull is built from a list of measured and predicted phases of these elements, in the same method. Most of those were relaxed by a learned potential and then loosely by DFT, which in a few left the potential's cell as it was.", "In our tests the cohesive energies of 22 transition metals missed by 0.4 eV per atom on average, and a compound carries its elements' errors in proportion.", "The states at the Fermi level are averaged over about 0.1 eV.", "A label such as Sc1 counts that element's sites, in the structure's order.", "The formation energy is relative to hcp Sc (ferromagnetic in r²SCAN, unlike the real metal; the moments lower that metal by about 40 meV per Sc atom) and orthorhombic S₈.", "Our list of phases has no other structure of this formula, so none was compared.", "r²SCAN can give a metal moments that are too large, or that the real one lacks, and can choose the wrong order."], "values": {"formation_energy_eV_per_atom": -0.786, "energy_above_hull_meV_per_atom": 63, "cohesive_energy_eV_per_atom": 4.6, "band_gap_eV": 0.0, "states_at_fermi_level_per_eV_per_atom": 0.71, "unenhanced_sommerfeld_coefficient_mJ_per_K2_per_mol_of_atoms": 1.67, "density_g_per_cm3": 3.08, "volume_Å3_per_atom": 22.84, "magnetic_order": "antiferromagnetic", "kind_of_order_is_decided_in_this_method": true, "net_moment_μB_per_formula_unit": 0.0, "dimensions_of_bonding": 3, "is_polar": false, "nearest_neighbours_Å": {"Sc–S": 2.55, "Sc–Sc": 3.28}, "neighbours": {"Sc1": "12 Sc (3 at 3.28, 3 at 3.33 and 6 at 3.44 Å) [cuboctahedron]", "Sc2": "3 S at 2.55 Å and 9 Sc (3 at 3.33 and 6 at 3.44 Å)", "S": "6 Sc at 2.55 Å [SSc₆ octahedron, angles 85 to 95°]"}, "lowest_mixture_of_other_formulas": [{"formula": "Sc", "share_of_atoms": 0.6}, {"formula": "ScS", "space_group": "P6_3/mmc", "share_of_atoms": 0.4, "formation_energy_eV_per_atom": -2.123, "structure_is_by_analogy": true}], "energy_above_that_mixture_meV_per_atom": 63}, "structure": {"cell": {"a": 3.438, "c": 33.465}, "sites": [["Sc", "6c", 0, 0, 0.2056], ["Sc", "6c", 0, 0, 0.381], ["S", "3a", 0, 0, 0]], "relaxed_in": "r²SCAN", "before_relaxation": {"source": "a calculated one from the Alexandria database", "space_group": "R-3m", "cell": {"a": 3.424, "c": 33.431}, "sites": [["Sc", "6c", 0, 0, 0.2061], ["Sc", "6c", 0, 0, 0.3816], ["S", "3a", 0, 0, 0]]}}, "notes_on_the_results": {"notes": ["Through its 3 S, Sc2 shares edges with 3 Sc, and corners with 9 Sc (Sc–S–Sc 85 to 180°)."]}, "run_times": {"relaxation_and_ground_state": ["The learned potential PET-MAD, first guess at the structure, which DFT may not use (5 atoms): 13 s on 4 vCPUs (Intel Xeon).", "r²SCAN single point, 7 runs: from 7 s (5 atoms, 432 k-points, light settings) to 44 s (5 atoms, 432 k-points, spin-polarised, light settings) on 4 vCPUs (AMD EPYC), summing to 2.5 min.", "r²SCAN single point, 5 runs (spin-polarised): from 10 s (10 atoms, 392 k-points) to 1.8 min (20 atoms, 400 k-points, light settings) on 16 vCPUs (AMD EPYC), summing to 3.4 min.", "r²SCAN relaxation, 2 runs (spin-polarised, 5 steps): 12 s (5 atoms, 432 k-points) and 17 s (10 atoms, 256 k-points) on 16 vCPUs (AMD EPYC).", "r²SCAN single point, 4 runs (10 atoms, spin-polarised, light settings): from 29 s (216 k-points) to 44 s (256 k-points) on 16 vCPUs (AMD EPYC), summing to 2.5 min.", "r²SCAN single point (10 atoms, 256 k-points, spin-polarised, light settings): 49 s on 4 vCPUs (AMD EPYC).", "r²SCAN single point with band energies (10 atoms, 392 k-points, bands at 114 k-points, spin-polarised): 27 s on 16 vCPUs (AMD EPYC).", "Together these used 2.0 vCPU-hours."]}}